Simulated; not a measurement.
{"material": "Al₀.₇₅Ga₀.₂₅N/Al₀.₁₈₇₅Ga₀.₈₁₂₅N on GaN(0001)", "family": "junctions of wurtzite nitrides and oxides", "design": {"substrate": "GaN", "face": "0001", "first": "Al0.75Ga0.25N", "second": "Al0.1875Ga0.8125N"}, "junction": "Al₀.₇₅Ga₀.₂₅N/Al₀.₁₈₇₅Ga₀.₈₁₂₅N on GaN(0001)", "substrate": "GaN", "face": "0001", "method": "VASP. Each layer is strained to the substrate's lattice and relaxed in r²SCAN+rVV10. Its band edges are HSE06's, plus the shift that spin–orbit coupling gives the valence edge in r²SCAN. A superlattice of the two, relaxed in r²SCAN, lines them up. An alloy's conduction edge is the centre of its lowest unfolded valley.", "check_against_measurements": {"summary": "Against ten measured wurtzite junctions, all with GaN or ZnO as one side, changes in the barrier for holes were worse than predicting none. That comes from ScAlN on GaN, which missed a second-hand value (Jin et al., 2020, as quoted by Lonergan et al., 2026) by 0.79 eV. Our DFT code gives the same barrier within 0.01, and the cause is unchecked. Scandium was left out of these rules after that was seen. The other nine missed by 0.07 on average, where their measured barriers average only 0.11 and none is over 0.25, so they miss the bar too. Of four barriers for electrons, two came out at about half the measured value, and one at over twice it. Larger barriers are unchecked, and the gaps weren't scored.", "properties": {"barrier for electrons": {"bar": "missed, with only four measured junctions against the six needed, which were 0.18 eV off on barriers that average 0.33", "least_change_taken_as_resolved": "0.35 eV"}, "barrier for holes": {"bar": "missed, with an error in a change of 0.25 eV, or 0.09 without one junction with scandium, where predicting no change has 0.17 and the bar is half of that", "least_change_taken_as_resolved": "0.35 eV"}}, "failed": {"barrier for holes, counting one junction with scandium, which was then left out of the family": "an error in a change of 0.25 eV, against a bar of 0.09 and 0.17 for predicting no change"}}, "limits": "The atoms are at rest and the interfaces abrupt. Each layer is taken as coherent and uniform, whether or not it could be grown so. This method's gaps are mostly too small, by up to about 0.3 eV in cubic III–V compounds, 0.5 in cubic II–VI ones and 0.9 in ZnO, so it can close a narrow gap that is really open. On this polar face the layers' polarisation gives them fields. The barriers are the steps at the interfaces, without those. An alloy's small cell can split its top valence bands without any strain, which lifts its valence edge. The small cell also mixes the valleys, so the conduction edge can lie 0.3 eV above the cell's lowest level, and is then uncertain by about 0.1. The line-up is the mean over two cuts of the alloy's cell, of which the first is shown.", "definition": "A barrier is the step in energy that a carrier meets in passing from the first layer into the second, as the mean of the superlattice's two interfaces. For electrons it is the second layer's conduction edge less the first's, and for holes the first layer's valence edge less the second's.", "barriers_eV": {"HSE06": {"electrons": -0.693, "holes": -0.276}, "HSE06 with spin–orbit coupling": {"electrons": -0.693, "holes": -0.279}}, "alignment_as_calculated": "of type I, with both carriers in the second layer, though its smaller barrier is near enough to zero for the method's error to change the type", "fields_along_0001_in_the_superlattices_layers_MV_per_cm": [2.9, -3.1], "first_layer": {"material": "Al0.75Ga0.25N", "cell": "one special quasirandom structure of 32 atoms", "unstrained_a_by_Vegards_law_A": 3.122, "mean_strain_in_plane_percent": 1.92, "strain_along_growth_axis_percent": -0.91, "mean_tensile_stress_in_plane_GPa": 8.8, "mean_bond_lengths_A": {"Al–N": 1.91, "Ga–N": 1.961}, "band_gap_eV": {"HSE06": 4.545, "HSE06 with spin–orbit coupling": 4.544}, "HSE06_valleys_above_conduction_edge_eV": {"Γ": [0.0], "U": [1.35, 1.35, 1.35], "K": [1.8], "M": [1.9, 1.92, 1.9]}, "r2SCAN_splitting_of_top_two_valence_bands_by_strain_and_the_cells_low_symmetry_eV": 0.31, "structure_before_relaxing": {"cell_A": [[6.364, 0.0, 0.0], [-3.182, 5.511, 0.0], [0.0, 0.0, 9.932]], "symbols": ["Al", "N", "Al", "N", "Al", "N", "Ga", "N", "Al", "N", "Ga", "N", "Al", "N", "Al", "N", "Al", "N", "Al", "N", "Al", "N", "Ga", "N", "Al", "N", "Al", "N", "Ga", "N", "Al", "N"], "positions_A": [[0.0, 1.837, 1.241], [0.0, 1.837, 3.104], [1.591, 0.919, 3.724], [1.591, 0.919, 0.621], [0.0, 1.837, 6.207], [0.0, 1.837, 8.07], [1.591, 0.919, 8.69], [1.591, 0.919, 5.587], [-1.591, 4.593, 1.241], [-1.591, 4.593, 3.104], [0.0, 3.674, 3.724], [0.0, 3.674, 0.621], [-1.591, 4.593, 6.207], [-1.591, 4.593, 8.07], [0.0, 3.674, 8.69], [0.0, 3.674, 5.587], [3.182, 1.837, 1.241], [3.182, 1.837, 3.104], [4.773, 0.919, 3.724], [4.773, 0.919, 0.621], [3.182, 1.837, 6.207], [3.182, 1.837, 8.07], [4.773, 0.919, 8.69], [4.773, 0.919, 5.587], [1.591, 4.593, 1.241], [1.591, 4.593, 3.104], [3.182, 3.674, 3.724], [3.182, 3.674, 0.621], [1.591, 4.593, 6.207], [1.591, 4.593, 8.07], [3.182, 3.674, 8.69], [3.182, 3.674, 5.587]]}, "structure_after_relaxing": {"cell_A": [[6.364, 0.0, 0.0], [-3.182, 5.511, 0.0], [0.0, 0.0, 9.955]], "symbols": ["Al", "N", "Al", "N", "Al", "N", "Ga", "N", "Al", "N", "Ga", "N", "Al", "N", "Al", "N", "Al", "N", "Al", "N", "Al", "N", "Ga", "N", "Al", "N", "Al", "N", "Ga", "N", "Al", "N"], "positions_A": [[0.001, 1.839, 1.231], [0.003, 1.797, 3.124], [1.591, 0.916, 3.706], [1.594, 0.921, 0.696], [0.0, 1.833, 6.184], [-0.001, 1.875, 8.082], [1.593, 0.921, 8.687], [1.591, 0.914, 5.62], [-1.593, 4.59, 1.22], [-1.627, 4.614, 3.115], [-0.002, 3.675, 3.7], [-0.003, 3.672, 0.652], [-1.596, 4.593, 6.197], [-1.594, 4.553, 8.104], [-0.006, 3.672, 8.695], [-0.035, 3.657, 5.651], [3.18, 1.842, 1.242], [3.179, 1.838, 3.145], [4.773, 0.919, 3.694], [4.77, 0.923, 0.706], [3.183, 1.839, 6.17], [3.182, 1.88, 8.071], [4.77, 0.928, 8.699], [4.774, 0.955, 5.598], [1.593, 4.588, 1.216], [1.626, 4.609, 3.118], [3.184, 3.674, 3.698], [3.185, 3.668, 0.65], [1.598, 4.593, 6.197], [1.593, 4.555, 8.16], [3.187, 3.671, 8.699], [3.219, 3.657, 5.595]]}}, "second_layer": {"material": "Al0.1875Ga0.8125N", "cell": "one special quasirandom structure of 32 atoms", "unstrained_a_by_Vegards_law_A": 3.167, "mean_strain_in_plane_percent": 0.47, "strain_along_growth_axis_percent": -0.15, "mean_tensile_stress_in_plane_GPa": 2.3, "mean_bond_lengths_A": {"Al–N": 1.901, "Ga–N": 1.951}, "band_gap_eV": {"HSE06": 3.575, "HSE06 with spin–orbit coupling": 3.572}, "HSE06_valleys_above_conduction_edge_eV": {"Γ": [0.0], "U": [1.95, 1.97, 1.95], "K": [2.77], "M": [2.78, 2.81, 2.78]}, "r2SCAN_splitting_of_top_two_valence_bands_by_strain_and_the_cells_low_symmetry_eV": 0.005, "structure_before_relaxing": {"cell_A": [[6.364, 0.0, 0.0], [-3.182, 5.511, 0.0], [0.0, 0.0, 10.255]], "symbols": ["Al", "N", "Ga", "N", "Ga", "N", "Ga", "N", "Ga", "N", "Ga", "N", "Ga", "N", "Ga", "N", "Al", "N", "Ga", "N", "Ga", "N", "Ga", "N", "Ga", "N", "Al", "N", "Ga", "N", "Ga", "N"], "positions_A": [[0.0, 1.837, 1.282], [0.0, 1.837, 3.205], [1.591, 0.919, 3.846], [1.591, 0.919, 0.641], [0.0, 1.837, 6.409], [0.0, 1.837, 8.332], [1.591, 0.919, 8.973], [1.591, 0.919, 5.768], [-1.591, 4.593, 1.282], [-1.591, 4.593, 3.205], [0.0, 3.674, 3.846], [0.0, 3.674, 0.641], [-1.591, 4.593, 6.409], [-1.591, 4.593, 8.332], [0.0, 3.674, 8.973], [0.0, 3.674, 5.768], [3.182, 1.837, 1.282], [3.182, 1.837, 3.205], [4.773, 0.919, 3.846], [4.773, 0.919, 0.641], [3.182, 1.837, 6.409], [3.182, 1.837, 8.332], [4.773, 0.919, 8.973], [4.773, 0.919, 5.768], [1.591, 4.593, 1.282], [1.591, 4.593, 3.205], [3.182, 3.674, 3.846], [3.182, 3.674, 0.641], [1.591, 4.593, 6.409], [1.591, 4.593, 8.332], [3.182, 3.674, 8.973], [3.182, 3.674, 5.768]]}, "structure_after_relaxing": {"cell_A": [[6.364, 0.0, 0.0], [-3.182, 5.511, 0.0], [0.0, 0.0, 10.269]], "symbols": ["Al", "N", "Ga", "N", "Ga", "N", "Ga", "N", "Ga", "N", "Ga", "N", "Ga", "N", "Ga", "N", "Al", "N", "Ga", "N", "Ga", "N", "Ga", "N", "Ga", "N", "Al", "N", "Ga", "N", "Ga", "N"], "positions_A": [[-0.0, 1.835, 1.272], [-0.0, 1.837, 3.161], [1.592, 0.925, 3.822], [1.594, 0.958, 0.695], [0.0, 1.835, 6.41], [-0.0, 1.834, 8.36], [1.593, 0.921, 8.998], [1.591, 0.921, 5.773], [-1.593, 4.591, 1.283], [-1.626, 4.573, 3.236], [-0.0, 3.668, 3.833], [0.0, 3.636, 0.672], [-1.598, 4.591, 6.399], [-1.593, 4.596, 8.357], [-0.0, 3.674, 8.986], [0.0, 3.672, 5.783], [3.182, 1.838, 1.283], [3.182, 1.879, 3.182], [4.772, 0.925, 3.822], [4.77, 0.958, 0.695], [3.182, 1.842, 6.401], [3.182, 1.837, 8.351], [4.771, 0.921, 8.998], [4.773, 0.921, 5.773], [1.593, 4.591, 1.283], [1.626, 4.573, 3.236], [3.182, 3.668, 3.828], [3.182, 3.633, 0.667], [1.598, 4.591, 6.399], [1.593, 4.596, 8.357], [3.182, 3.672, 8.988], [3.182, 3.671, 5.726]]}}, "superlattice_before_relaxing": {"cell_A": [[6.364, 0.0, 0.0], [-3.182, 5.511, 0.0], [0.0, 0.0, 30.335]], "symbols": ["Al", "N", "Al", "N", "Al", "N", "Ga", "N", "Al", "N", "Ga", "N", "Al", "N", "Al", "N", "Al", "N", "Al", "N", "Al", "N", "Ga", "N", "Al", "N", "Al", "N", "Ga", "N", "Al", "N", "Al", "N", "Al", "N", "Al", "N", "Ga", "N", "Al", "N", "Al", "N", "Al", "N", "Al", "N", "Al", "N", "Ga", "N", "Ga", "N", "Ga", "N", "Ga", "N", "Ga", "N", "Ga", "N", "Ga", "N", "Al", "N", "Ga", "N", "Ga", "N", "Ga", "N", "Ga", "N", "Al", "N", "Ga", "N", "Ga", "N", "Al", "N", "Ga", "N", "Ga", "N", "Ga", "N", "Al", "N", "Ga", "N", "Ga", "N", "Al", "N"], "positions_A": [[0.001, 1.839, 1.231], [0.003, 1.797, 3.124], [1.591, 0.916, 3.706], [1.594, 0.921, 0.696], [0.0, 1.833, 6.184], [-0.001, 1.875, 8.082], [1.593, 0.921, 8.687], [1.591, 0.914, 5.62], [-1.593, 4.59, 1.22], [-1.627, 4.614, 3.115], [-0.002, 3.675, 3.7], [-0.003, 3.672, 0.652], [-1.596, 4.593, 6.197], [-1.594, 4.553, 8.104], [-0.006, 3.672, 8.695], [-0.035, 3.657, 5.651], [3.18, 1.842, 1.242], [3.179, 1.838, 3.145], [4.773, 0.919, 3.694], [4.77, 0.923, 0.706], [3.183, 1.839, 6.17], [3.182, 1.88, 8.071], [4.77, 0.928, 8.699], [4.774, 0.955, 5.598], [1.593, 4.588, 1.216], [1.626, 4.609, 3.118], [3.184, 3.674, 3.698], [3.185, 3.668, 0.65], [1.598, 4.593, 6.197], [1.593, 4.555, 8.16], [3.187, 3.671, 8.699], [3.219, 3.657, 5.595], [0.001, 1.839, 11.186], [0.003, 1.797, 13.079], [1.591, 0.916, 13.661], [1.594, 0.921, 10.651], [-1.593, 4.59, 11.175], [-1.627, 4.614, 13.07], [-0.002, 3.675, 13.655], [-0.003, 3.672, 10.607], [3.18, 1.842, 11.197], [3.179, 1.838, 13.1], [4.773, 0.919, 13.649], [4.77, 0.923, 10.661], [1.593, 4.588, 11.17], [1.626, 4.609, 13.072], [3.184, 3.674, 13.653], [3.185, 3.668, 10.605], [-0.0, 1.835, 16.204], [-0.0, 1.837, 18.093], [1.592, 0.925, 18.754], [1.594, 0.958, 15.627], [0.0, 1.835, 21.343], [-0.0, 1.834, 23.293], [1.593, 0.921, 23.93], [1.591, 0.921, 20.705], [-1.593, 4.591, 16.216], [-1.626, 4.573, 18.168], [-0.0, 3.668, 18.765], [0.0, 3.636, 15.604], [-1.598, 4.591, 21.331], [-1.593, 4.596, 23.289], [-0.0, 3.674, 23.918], [-0.0, 3.672, 20.716], [3.182, 1.838, 16.215], [3.182, 1.879, 18.114], [4.772, 0.925, 18.754], [4.77, 0.958, 15.627], [3.182, 1.842, 21.333], [3.182, 1.837, 23.283], [4.771, 0.921, 23.93], [4.773, 0.921, 20.705], [1.593, 4.591, 16.216], [1.626, 4.573, 18.168], [3.182, 3.668, 18.76], [3.182, 3.633, 15.6], [1.598, 4.591, 21.331], [1.593, 4.596, 23.289], [3.182, 3.672, 23.92], [3.182, 3.671, 20.658], [-0.0, 1.835, 26.472], [-0.0, 1.837, 28.362], [1.592, 0.925, 29.023], [1.594, 0.958, 25.895], [-1.593, 4.591, 26.484], [-1.626, 4.573, 28.437], [-0.0, 3.668, 29.034], [0.0, 3.636, 25.873], [3.182, 1.838, 26.484], [3.182, 1.879, 28.382], [4.772, 0.925, 29.023], [4.77, 0.958, 25.895], [1.593, 4.591, 26.484], [1.626, 4.573, 28.437], [3.182, 3.668, 29.029], [3.182, 3.633, 25.868]]}, "superlattice_after_relaxing": {"cell_A": [[6.364, 0.0, 0.0], [-3.182, 5.511, 0.0], [0.0, 0.0, 30.335]], "symbols": ["Al", "N", "Al", "N", "Al", "N", "Ga", "N", "Al", "N", "Ga", "N", "Al", "N", "Al", "N", "Al", "N", "Al", "N", "Al", "N", "Ga", "N", "Al", "N", "Al", "N", "Ga", "N", "Al", "N", "Al", "N", "Al", "N", "Al", "N", "Ga", "N", "Al", "N", "Al", "N", "Al", "N", "Al", "N", "Al", "N", "Ga", "N", "Ga", "N", "Ga", "N", "Ga", "N", "Ga", "N", "Ga", "N", "Ga", "N", "Al", "N", "Ga", "N", "Ga", "N", "Ga", "N", "Ga", "N", "Al", "N", "Ga", "N", "Ga", "N", "Al", "N", "Ga", "N", "Ga", "N", "Ga", "N", "Al", "N", "Ga", "N", "Ga", "N", "Al", "N"], "positions_A": [[0.001, 1.831, 1.224], [0.002, 1.793, 3.113], [1.592, 0.916, 3.702], [1.592, 0.923, 0.662], [0.001, 1.833, 6.188], [0.0, 1.876, 8.083], [1.593, 0.92, 8.7], [1.592, 0.914, 5.613], [-1.599, 4.593, 1.205], [-1.63, 4.615, 3.098], [-0.003, 3.675, 3.693], [0.0, 3.67, 0.678], [-1.596, 4.592, 6.199], [-1.594, 4.553, 8.104], [-0.006, 3.672, 8.709], [-0.035, 3.657, 5.643], [3.181, 1.841, 1.22], [3.18, 1.837, 3.124], [4.772, 0.919, 3.694], [4.772, 0.922, 0.667], [3.182, 1.84, 6.176], [3.182, 1.88, 8.073], [4.771, 0.927, 8.709], [4.774, 0.955, 5.594], [1.599, 4.592, 1.209], [1.63, 4.612, 3.107], [3.185, 3.673, 3.693], [3.182, 3.667, 0.616], [1.598, 4.592, 6.203], [1.593, 4.553, 8.162], [3.188, 3.671, 8.71], [3.219, 3.656, 5.587], [0.0, 1.839, 11.205], [0.001, 1.797, 13.095], [1.592, 0.922, 13.682], [1.593, 0.921, 10.661], [-1.593, 4.591, 11.197], [-1.627, 4.615, 13.092], [0.0, 3.675, 13.684], [-0.004, 3.672, 10.618], [3.182, 1.842, 11.211], [3.181, 1.838, 13.108], [4.771, 0.921, 13.68], [4.771, 0.924, 10.666], [1.593, 4.59, 11.19], [1.627, 4.614, 13.088], [3.181, 3.672, 13.674], [3.185, 3.67, 10.613], [-0.0, 1.828, 16.187], [-0.0, 1.832, 18.084], [1.593, 0.925, 18.739], [1.592, 0.958, 15.589], [-0.0, 1.835, 21.335], [-0.0, 1.835, 23.297], [1.593, 0.921, 23.929], [1.591, 0.921, 20.702], [-1.601, 4.596, 16.201], [-1.629, 4.574, 18.162], [-0.0, 3.667, 18.744], [-0.0, 3.638, 15.63], [-1.597, 4.59, 21.321], [-1.593, 4.595, 23.292], [-0.0, 3.674, 23.92], [-0.0, 3.671, 20.708], [3.182, 1.839, 16.184], [3.182, 1.879, 18.097], [4.771, 0.925, 18.739], [4.771, 0.958, 15.588], [3.182, 1.841, 21.326], [3.182, 1.837, 23.288], [4.771, 0.921, 23.929], [4.772, 0.921, 20.702], [1.601, 4.596, 16.202], [1.628, 4.574, 18.162], [3.182, 3.666, 18.747], [3.182, 3.634, 15.564], [1.597, 4.59, 21.321], [1.593, 4.595, 23.292], [3.182, 3.672, 23.921], [3.182, 3.67, 20.654], [-0.0, 1.835, 26.478], [-0.0, 1.837, 28.376], [1.593, 0.926, 29.033], [1.593, 0.958, 25.907], [-1.594, 4.592, 26.493], [-1.627, 4.572, 28.456], [0.0, 3.667, 29.048], [-0.0, 3.637, 25.886], [3.182, 1.838, 26.487], [3.182, 1.879, 28.394], [4.771, 0.926, 29.034], [4.77, 0.958, 25.906], [1.593, 4.592, 26.493], [1.626, 4.572, 28.456], [3.182, 3.665, 29.043], [3.182, 3.633, 25.88]]}, "run_times": ["r²SCAN+rVV10 relaxation of a strained layer in VASP, 2 runs (32 atoms): 1,405 to 2,095 s each on 16 vCPUs (AMD EPYC, Intel Xeon).", "r²SCAN and HSE06 levels of a strained layer in VASP, 2 runs (32 atoms): 1,510 to 1,889 s each on 16 vCPUs (AMD EPYC).", "r²SCAN levels of a strained layer, without and with spin–orbit coupling, in VASP, 2 runs (32 atoms): 894 to 968 s each on 16 vCPUs (AMD EPYC, Intel Xeon).", "r²SCAN relaxation of the superlattice in VASP, 2 runs (96 atoms): 1,006 to 1,642 s each on 60 vCPUs (AMD EPYC)."]}